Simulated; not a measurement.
{"material": "C2/m Pt₃Si(110) on Im-3m V(110)", "family": "joints between two conductors", "design": {"substrate": "V", "film": "Pt3Si", "fit": 1}, "method": "One abrupt interface between two stoichiometric slabs in vacuum, at 0 K, with the film strained to the substrate. Indices are on the axes of each space group's standard setting. Each crystal was relaxed beforehand in r²SCAN+rVV10 in VASP. The learned potential PET-MAD ranked its faces and endings, and with D3 chose the arrangement, and but for magnetic metals and some other magnets set the film's thinning and inner displacements and each slab's far face, which DFT holds as they are. r²SCAN+rVV10 in our DFT code (PAW, 480 eV, dipole correction) relaxed up to 6 Å on each side of the interface, and the same atoms of each slab alone, for up to three pairs of endings. The values are those of the pair with the highest work of separation less the cost of its two cuts, which is the potential's.", "check_against_measurements": {"summary": "The works were compared with published values for 30 pairs. The 6 pairs of solid elements, whose values rest on estimated surface energies, were 0.27 J/m² off (root mean square), but the 24 of a metal on a carbide, nitride or boride, mostly measured as liquid drops and then raised by 28% (the median by which the solid metals' calculated surface energies exceed their liquids' measured surface tensions), were 1.3 J/m² too high on average, and their differences hardly beat predicting none (1.15 against 1.26 J/m²). The work functions of 41 faces, nearly all of elements, were 0.31 eV off, and 0.11 eV too low on average. Works between other compounds, and the distance, are unchecked. About a fifth of the library was added after this comparison: most of its magnets, ordered alloys and semimetals, every crystal of over 24 atoms, and those with Pr, Nd or a noble gas.", "properties": {"work of separation": {"bar": "missed, with an error in a change of 1.18 J/m², against a bar of 0.45 and 1.44 for predicting no change", "least_change_taken_as_resolved": "1.45 J/m²"}, "contact potential": {"bar": "missed, with an error in a change of 0.41 eV, against a bar of 0.30 and 0.82 for predicting no change", "least_change_taken_as_resolved": "0.45 eV"}}}, "known_limit": "Where a line on other endings gives only their values, their warnings weren't printed. Such an ending may have a field, charge in its bands, next to no gap or rearranged atoms, as about half of those in a test of junctions did.", "warnings": ["Nothing tests whether the two crystals would react, or whether this interface could be grown. Other faces, endings or oxygen contents can give very different values."], "substrate": {"formula": "V", "space_group": "Im-3m", "lattice_lengths_A": [2.979, 2.979, 2.979], "face": "(110)", "cells_in_the_ending": 1, "outer_planes_before_relaxing": "V, V at 2.1 Å", "bare_work_function_eV": 4.96}, "film": {"formula": "Pt3Si", "space_group": "C2/m", "lattice_lengths_A": [7.682, 7.844, 5.382], "face": "(110)", "cells_in_the_ending": 1, "outer_planes_before_relaxing": "Pt, Pt₂Si at 0.4 Å, Pt₂Si at 2.4 Å, Pt at 2.9 Å", "note": "The lattice lengths are the unstrained crystal's, and the bare levels the strained film's.", "bare_work_function_eV": 5.52}, "fit": "3 cells of Pt₃Si(110) on 12 of V(110), with [001] along [1-1-1], in 75.3 Å² and 144 atoms; the film is strained by +0.9% and −4.2% in the plane and +2.1% along its normal", "values": {"work_of_separation_J_per_m2": 5.33, "shortest_distance_across_A": 2.48, "contact_potential_eV": 0.56}, "standard_errors": {"work_of_separation_J_per_m2": 0.03, "contact_potential_eV": 0.03, "shortest_distance_across_A": 0.01}, "definitions": {"work_of_separation_J_per_m2": "The energy to part the interface into two relaxed slabs, with the film still strained.", "shortest_distance_across_A": "The shortest distance between an atom of the substrate and one of the film.", "contact_potential_eV": "The film's work function less the substrate's, on the bare faces that join.", "standard_errors": "Rough allowances for tied endings, a field in a slab, charge in r²SCAN's bands or a semimetal's gap on the k-mesh. They aren't statistical, and leave out the method's own error."}, "search": ["the learned potential PET-MAD, with D3's dispersion, relaxed 32 placings of 2 pairs of endings, and has a work of separation of 5.70 J/m² for this one", "Pt₃Si ends, before relaxing and in one cell of its face, in Pt, Pt₂Si at 0.4 Å, Pt₂Si at 2.4 Å, Pt at 2.9 Å"], "other_endings": ["in the same DFT with Pt₃Si ending in Pt₂Si, Pt at 0.5 Å, Pt at 2.1 Å, Pt₂Si at 2.6 Å, which ranks 0.00 J/m² behind: contact potential +0.50 eV and work of separation 5.39 J/m² (its joined cell's furthest atom, of Si, moved 1.69 Å; less sure, for a rearranged joined cell)", "another pair of endings ties with the first, in this ranking or in the potential's alone, so its values could have come first"], "bonding": "shortest distance across 2.48 Å (Pt–V, the film's atom first); contacts within 1.17 times their covalent radii and 0.7 Å of both atoms' shortest: Pt–V 41.2 per nm² at 2.48–3.09 Å, Si–V 13.3 per nm² at 2.54–3.08 Å", "structure": {"cell_A": [[-5.16, 0.0, 0.0], [2.58, -14.593, 0.0], [0.0, 0.0, 38.4]], "symbols": "V V V V V V V V V V V V V V V V V V V V V V V V V V V V V V V V V V V V V V V V V V V V V V V V V V V V V V V V V V V V V V V V V V V V V V V V Pt Pt Pt Si Si Pt Pt Pt Pt Pt Pt Si Si Pt Pt Pt Pt Pt Pt Si Si Pt Pt Pt Pt Pt Pt Si Si Pt Pt Pt Pt Pt Pt Si Si Pt Pt Pt Pt Pt Pt Si Si Pt Pt Pt Pt Pt Pt Si Si Pt Pt Pt Pt Pt Pt Si Si Pt Pt Pt Pt Pt Pt Si Si Pt Pt Pt", "substrate_atoms": 72, "positions_from_the_learned_potential_A": [[0.0, -10.96, 7.07], [-0.86, -12.17, 9.04], [-0.0, -10.95, 11.17], [-0.86, -12.17, 13.29], [0.04, -10.96, 15.4], [-0.89, -12.12, 17.54], [-0.86, -8.52, 7.07], [-1.72, -9.74, 9.04], [-0.86, -8.51, 11.17], [-1.69, -9.75, 13.27], [-0.79, -8.52, 15.34], [-1.54, -9.67, 17.41], [-1.72, -6.09, 7.07], [-2.58, -7.31, 9.04], [-1.72, -6.08, 11.17], [-2.56, -7.3, 13.24], [-1.68, -6.07, 15.33], [-2.5, -7.23, 17.39], [-2.58, -3.66, 7.07], [-3.44, -4.87, 9.04], [-2.58, -3.65, 11.17], [-3.43, -4.85, 13.26], [-2.59, -3.65, 15.36], [-3.43, -4.88, 17.46], [-3.44, -1.23, 7.07], [-4.3, -2.44, 9.04], [-3.44, -1.22, 11.17], [-4.31, -2.41, 13.26], [-3.51, -1.21, 15.37], [-4.35, -2.44, 17.42], [-2.58, -10.96, 7.07], [1.72, -12.17, 9.04], [-2.58, -10.95, 11.17], [1.72, -12.17, 13.29], [-2.54, -10.95, 15.4], [1.7, -12.12, 17.53], [-3.44, -8.52, 7.07], [0.86, -9.74, 9.04], [-3.44, -8.51, 11.17], [0.89, -9.75, 13.25], [-3.37, -8.51, 15.33], [1.03, -9.7, 17.41], [0.86, -6.09, 7.07], [0.0, -7.31, 9.04], [0.86, -6.08, 11.17], [0.02, -7.31, 13.24], [0.9, -6.06, 15.33], [0.13, -7.21, 17.32], [0.0, -3.66, 7.07], [-0.86, -4.87, 9.04], [-0.0, -3.65, 11.17], [-0.86, -4.85, 13.24], [-0.01, -3.64, 15.34], [-0.84, -4.91, 17.39], [-0.86, -1.23, 7.07], [-1.72, -2.44, 9.04], [-0.86, -1.22, 11.17], [-1.74, -2.41, 13.26], [-0.92, -1.2, 15.38], [-1.73, -2.44, 17.35], [0.86, -13.39, 7.07], [-2.58, -0.01, 9.04], [0.86, -13.38, 11.17], [-0.03, -14.58, 13.28], [0.81, -13.37, 15.44], [-2.75, -0.1, 17.44], [-1.72, -13.39, 7.07], [0.0, -0.01, 9.04], [-1.72, -13.38, 11.17], [2.55, -14.58, 13.29], [-1.76, -13.37, 15.44], [-0.21, -0.01, 17.52], [-0.16, -6.3, 31.33], [-2.72, -6.95, 31.14], [-0.9, -9.1, 31.03], [1.43, -9.09, 31.13], [-1.67, -7.65, 29.13], [0.63, -7.72, 29.01], [-2.67, -9.83, 28.93], [-2.68, -5.56, 28.54], [-2.63, -7.92, 26.88], [-0.06, -8.48, 26.45], [-0.79, -5.79, 26.39], [-3.64, -5.81, 26.38], [0.98, -9.24, 24.41], [-1.88, -9.26, 24.39], [-2.6, -6.57, 24.33], [-0.03, -7.13, 23.96], [-0.04, -9.53, 22.21], [-0.03, -5.27, 21.79], [-3.37, -7.35, 21.8], [-1.08, -7.42, 21.83], [0.88, -6.12, 19.61], [-1.9, -5.92, 19.64], [-0.42, -8.2, 19.59], [-2.99, -8.6, 19.45], [-2.74, -11.17, 31.33], [-0.14, -11.82, 31.14], [1.68, -13.97, 31.03], [-1.15, -13.95, 31.13], [0.91, -12.52, 29.13], [-1.95, -12.59, 29.01], [-2.67, -0.1, 28.93], [-0.1, -10.43, 28.54], [-0.05, -12.78, 26.88], [-2.64, -13.34, 26.45], [1.79, -10.65, 26.39], [-1.06, -10.67, 26.38], [-1.6, -14.11, 24.41], [0.7, -14.12, 24.39], [-0.02, -11.43, 24.33], [-2.61, -12.01, 23.9], [-2.49, -14.41, 22.23], [-2.64, -10.15, 21.77], [-0.65, -12.26, 21.85], [1.65, -12.34, 21.63], [-2.24, -10.82, 19.5], [0.22, -10.79, 19.58], [-2.13, -13.15, 19.69], [0.46, -13.48, 19.53], [-2.74, -1.44, 31.33], [-0.14, -2.09, 31.14], [-3.48, -4.24, 31.03], [-1.15, -4.22, 31.13], [-4.25, -2.79, 29.13], [-1.95, -2.86, 29.01], [-0.09, -4.97, 28.93], [-0.1, -0.7, 28.54], [-0.05, -3.05, 26.88], [-2.64, -3.62, 26.45], [-3.37, -0.93, 26.39], [-1.06, -0.94, 26.38], [-1.6, -4.38, 24.41], [0.7, -4.39, 24.39], [-0.02, -1.7, 24.33], [-2.6, -2.27, 23.94], [-2.6, -4.65, 22.23], [-2.49, -0.4, 21.82], [-0.71, -2.5, 21.74], [-3.55, -2.55, 21.76], [-1.39, -1.19, 19.62], [-4.15, -1.14, 19.67], [-2.53, -3.34, 19.62], [0.06, -3.84, 19.44]], "relaxed_positions_A": [[0.0, -10.96, 7.07], [-0.86, -12.17, 9.04], [-0.0, -10.95, 11.17], [-0.86, -12.17, 13.3], [0.04, -10.97, 15.39], [-0.93, -12.13, 17.54], [-0.86, -8.52, 7.07], [-1.72, -9.74, 9.04], [-0.86, -8.51, 11.17], [-1.7, -9.78, 13.26], [-0.78, -8.53, 15.32], [-1.58, -9.69, 17.4], [-1.72, -6.09, 7.07], [-2.58, -7.31, 9.04], [-1.72, -6.08, 11.17], [-2.55, -7.32, 13.24], [-1.66, -6.08, 15.3], [-2.48, -7.23, 17.4], [-2.58, -3.66, 7.07], [-3.44, -4.87, 9.04], [-2.58, -3.65, 11.17], [-3.43, -4.85, 13.26], [-2.57, -3.63, 15.32], [-3.41, -4.89, 17.44], [-3.44, -1.23, 7.07], [-4.3, -2.44, 9.04], [-3.44, -1.22, 11.17], [-4.31, -2.39, 13.27], [-3.5, -1.19, 15.37], [-4.29, -2.45, 17.42], [-2.58, -10.96, 7.07], [1.72, -12.17, 9.04], [-2.58, -10.95, 11.17], [1.72, -12.17, 13.31], [-2.55, -10.96, 15.39], [1.67, -12.11, 17.54], [-3.44, -8.52, 7.07], [0.86, -9.74, 9.04], [-3.44, -8.51, 11.17], [0.89, -9.77, 13.25], [-3.36, -8.52, 15.31], [1.0, -9.69, 17.39], [0.86, -6.09, 7.07], [0.0, -7.31, 9.04], [0.86, -6.08, 11.17], [0.04, -7.32, 13.24], [0.93, -6.07, 15.27], [0.16, -7.22, 17.27], [0.0, -3.66, 7.07], [-0.86, -4.87, 9.04], [-0.0, -3.65, 11.17], [-0.85, -4.84, 13.24], [0.01, -3.63, 15.32], [-0.81, -4.91, 17.37], [-0.86, -1.23, 7.07], [-1.72, -2.44, 9.04], [-0.86, -1.22, 11.17], [-1.72, -2.39, 13.25], [-0.91, -1.19, 15.36], [-1.68, -2.46, 17.34], [0.86, -13.39, 7.07], [-2.58, -0.01, 9.04], [0.86, -13.38, 11.17], [-0.03, -14.56, 13.3], [0.8, -13.36, 15.43], [-2.74, -0.1, 17.44], [-1.72, -13.39, 7.07], [0.0, -0.01, 9.04], [-1.72, -13.38, 11.17], [2.55, -14.56, 13.3], [-1.77, -13.36, 15.46], [-0.21, -0.01, 17.53], [-0.2, -6.34, 31.37], [-2.75, -6.99, 31.19], [-0.93, -9.14, 31.08], [1.4, -9.12, 31.18], [-1.71, -7.69, 29.17], [0.6, -7.76, 29.06], [-2.7, -9.86, 28.98], [-2.71, -5.6, 28.58], [-2.66, -7.95, 26.93], [-0.09, -8.51, 26.5], [-0.82, -5.82, 26.44], [-3.68, -5.84, 26.42], [0.95, -9.28, 24.45], [-1.91, -9.29, 24.43], [-2.64, -6.6, 24.38], [-0.06, -7.16, 23.98], [-0.08, -9.51, 22.21], [-0.05, -5.27, 21.84], [-3.41, -7.35, 21.81], [-1.11, -7.4, 21.83], [0.87, -6.13, 19.63], [-1.92, -5.88, 19.65], [-0.45, -8.17, 19.53], [-3.03, -8.64, 19.45], [-2.78, -11.2, 31.37], [-0.17, -11.85, 31.19], [1.65, -14.0, 31.08], [-1.18, -13.99, 31.18], [0.87, -12.55, 29.17], [-1.98, -12.62, 29.06], [-2.7, -0.13, 28.98], [-0.13, -10.46, 28.58], [-0.08, -12.82, 26.93], [-2.67, -13.38, 26.5], [1.76, -10.69, 26.44], [-1.1, -10.7, 26.42], [-1.63, -14.14, 24.45], [0.67, -14.16, 24.43], [-0.06, -11.47, 24.38], [-2.65, -12.03, 23.95], [-2.52, -14.42, 22.26], [-2.67, -10.13, 21.84], [-0.69, -12.25, 21.88], [1.61, -12.33, 21.7], [-2.2, -10.82, 19.58], [0.22, -10.74, 19.58], [-2.22, -13.14, 19.73], [0.36, -13.47, 19.53], [-2.78, -1.47, 31.37], [-0.17, -2.12, 31.19], [-3.51, -4.27, 31.08], [-1.18, -4.26, 31.18], [-4.29, -2.82, 29.17], [-1.98, -2.89, 29.06], [-0.12, -5.0, 28.98], [-0.13, -0.73, 28.58], [-0.08, -3.09, 26.93], [-2.67, -3.65, 26.5], [-3.4, -0.96, 26.44], [-1.1, -0.98, 26.42], [-1.63, -4.41, 24.45], [0.67, -4.43, 24.43], [-0.06, -1.74, 24.38], [-2.64, -2.29, 23.97], [-2.62, -4.65, 22.24], [-2.52, -0.4, 21.85], [-0.74, -2.5, 21.76], [-3.59, -2.55, 21.79], [-1.41, -1.16, 19.65], [-4.18, -1.13, 19.68], [-2.53, -3.31, 19.61], [0.06, -3.86, 19.44]], "largest_force_eV_per_A": 0.03}, "run_times": ["structure search with the learned potential PET-MAD and D3 (144 atoms): 274 s on 16 vCPUs (AMD EPYC).", "r²SCAN+rVV10 relaxation of a slab in our DFT code, 5 runs (72 to 144 atoms): 78 to 682 s each on 16 vCPUs (AMD EPYC, Intel Xeon).", "r²SCAN+rVV10 single point of a slab in our DFT code, 5 runs (72 to 144 atoms): 33 to 472 s each on 16 vCPUs (AMD EPYC, Intel Xeon)."]}